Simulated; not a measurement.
{"formula": "C11H9BrN4S", "space_group": "Pc", "property": "spin–orbit splittings at the band edges", "method": {"name": "r²SCAN with spin–orbit coupling", "program": "dft", "known_error": "In our tests on 11 semiconductors with no atom heavier than tellurium, r²SCAN's split-off energies were typically 5% under the measured ones (in Carrier and Wei, arXiv:cond-mat/0403409), while its gaps are usually too narrow, and its spin splittings have had only one test against measurement (Sakano et al., arXiv:1205.3005)."}, "notes": ["The bands, and so the gap, were made self-consistent with spin–orbit coupling, with no atom moved.", "Coordinates of k are in the reciprocal axes of the conventional cell.", "The remaining notes are on the crystal's structure and ground state.", "In a crystal of molecules, the gap in r²SCAN+rVV10 was typically 35 to 45% narrower than by G₀W₀ in our tests."], "structure": {"cell": {"a": 3.936, "b": 13.285, "c": 10.775, "beta": 98.58}, "sites": [["C", "2a", 0, 0.0741, 0], ["C", "2a", 0.0654, 0.365, 0.5129], ["C", "2a", 0.1418, 0.401, 0.635], ["C", "2a", 0.1658, 0.2174, 0.089], ["C", "2a", 0.164, 0.2698, 0.4801], ["C", "2a", 0.203, 0.3267, 0.1098], ["C", "2a", 0.3272, 0.341, 0.7255], ["C", "2a", 0.3504, 0.21, 0.5723], ["C", "2a", 0.439, 0.2449, 0.6955], ["C", "2a", 0.6561, 0.1853, 0.7916], ["C", "2a", 0.7661, 0.0812, 0.7613], ["H", "2a", -0.0491, 0.3618, 0.1061], ["H", "2a", 0.0563, 0.4748, 0.6593], ["H", "2a", 0.1002, 0.2412, 0.3853], ["H", "2a", 0.3542, 0.34, 0.2014], ["H", "2a", 0.329, 0.3623, 0.0373], ["H", "2a", 0.3866, 0.368, 0.8209], ["H", "2a", 0.4257, 0.1358, 0.5452], ["H", "2a", 0.5871, 0.0462, 0.6868], ["H", "2a", 1.0195, 0.0826, 0.7315], ["N", "2a", 0.2009, 0.0539, 0.1051], ["N", "2a", 0.3077, 0.1451, 0.1611], ["N", "2a", 0.7619, 0.2306, 0.8967], ["N", "2a", 0.9704, 0.1765, 0.9848], ["S", "2a", 0.7763, 0.0061, 0.3916], ["Br", "2a", 0.8222, 0.4513, 0.39]], "relaxed_in": "r²SCAN+rVV10", "starting_structure": "a measured one from the Crystallography Open Database"}, "values": {"r²SCAN_gap_without_the_coupling_eV": 2.49, "r²SCAN_gap_with_the_coupling_eV": 2.49, "valence_top_at": "near k = (0.25, 0, 0)", "conduction_bottom_at": "zone-boundary point k = (0, 0.5, 0)", "valence_spin_splitting_meV": 1, "conduction_spin_splitting_meV": 0, "conduction_spin_splitting_coefficient_α_eV_Å": "under 0.05"}, "ground_state": {"method": "r²SCAN+rVV10", "program": "dft", "energy_above_hull_meV_per_atom": 324, "magnetic_order": "none"}, "notes_on_the_results": {"notes": ["Without the coupling, neither edge is a threefold level that lies clear of the other bands, so no split-off energy is given.", "Spins at the valence edge: the band's two branches lie within 1 meV of each other. The edge is a valley away from the k-points at which time reversal makes them meet, so it has no linear coefficient.", "Spins at the conduction edge: the band's two branches lie within 1 meV of each other. Near the zone-boundary point k = (0, 0.5, 0) they have no splitting that is linear in k, or one with a coefficient under 0.05 eV Å. The fit gives about 0.008, which is too small to be resolved here."]}, "run_times": {"this_property": ["r²SCAN single point, 2 runs (52 atoms): 9 s (20 k-points) and 17 s (90 k-points) on 16 vCPUs (AMD EPYC).", "r²SCAN single point with band energies, 2 runs (52 atoms, 20 k-points): 11 s (bands at 15 k-points) and 39 s (bands at 56 k-points) on 16 vCPUs.", "r²SCAN+SOC single point with band energies (52 atoms, 20 k-points, with a search for the band edges over many further k-points): 2.1 min on 16 vCPUs (AMD EPYC).", "Together these used 55 vCPU-minutes."]}}